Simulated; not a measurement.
{"formula": "Ti4TaPd3", "space_group": "Pmmm", "property": "altermagnetism and spin splitting", "method": {"name": "r²SCAN", "program": "dft", "known_error": "Its classing of a given order agreed with a second analysis for all 137 antiferromagnets in our tests, so it is as sure as the calculated order and structure."}, "notes": ["These values belong to the calculated collinear order, which may well not be the real one, and another order would have others.", "The values leave out spin–orbit coupling.", "The remaining notes are on the crystal's structure and ground state.", "r²SCAN can give a metal moments that are too large, or that the real one lacks, and can choose the wrong order."], "caution": "The crystal's structure or ground state is in some doubt; see the notes after the results.", "structure": {"cell": {"a": 2.993, "b": 3.537, "c": 12.109}, "sites": [["Ti", "2q", 0, 0, 0.1318], ["Ti", "2q", 0, 0, 0.3817], ["Ta", "1f", 0.5, 0.5, 0], ["Pd", "1h", 0.5, 0.5, 0.5], ["Pd", "2t", 0.5, 0.5, 0.2601]], "relaxed_in": "r²SCAN", "starting_structure": "a calculated one from the Alexandria database"}, "values": {"is_altermagnet": false, "largest_spin_moment_within_a_sphere_μB": 0.69}, "ground_state": {"method": "r²SCAN", "program": "dft", "energy_above_hull_meV_per_atom": 55, "magnetic_order": "antiferromagnetic"}, "notes_on_the_results": {"notes": ["In the calculated order, spins are parallel out to 2.99 Å, and opposed in all of the Ti2–Ti2 pairs at 3.54 Å and in none at 4.14 Å. An element's sites are numbered as they come in the structure. The real crystal's pattern can be another.", "It isn't an altermagnet, since a translation takes one spin's atoms to the other's, which makes the two spins' bands the same at every k-point. None of the orders that were searched is one.", "The remaining notes are on the crystal's structure and ground state.", "The crystal's relaxation began in space group P4/mmm with 8 atoms in the primitive cell, and didn't keep that symmetry.", "The pattern of the opposed spins is in doubt, since the order that was lowest in rougher runs seems to lack a change of structure by which the ground state gained."]}}